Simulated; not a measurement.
{"formula": "Hf2RhIr", "space_group": "Cmcm", "property": "relaxed structure and formation energy", "method": {"name": "r²SCAN", "program": "dft", "known_error": "On alloys and other crystals with few anions or none in our tests, it missed measured formation enthalpies by 0.05 eV per atom and volumes by 1.5% on average. Its competing phases and elements may have used any of our builds. Put on one zero, their energies agreed within 0.13 meV per atom in nine of ten, but about one magnetic run in fifty ended in another state."}, "notes": ["A learned potential took the relaxation's first steps, and DFT finished it. No distortion of lower symmetry was looked for, except any that an order of spins or orbitals brings, so the crystal may be unstable against one.", "The values with spin–orbit coupling rest on a further run, with no atom moved. All the others leave it out.", "The hull is built from a list of measured and predicted phases of these elements, in the same method. Most of those were relaxed by a learned potential and then loosely by DFT, which in a few left the potential's cell as it was.", "In our tests the cohesive energies of 22 transition metals missed by 0.4 eV per atom on average, and a compound carries its elements' errors in proportion.", "The states at the Fermi level are averaged over about 0.1 eV.", "A label such as Hf1 counts that element's sites, in the structure's order.", "The formation energy is relative to hcp Hf, fcc Rh and fcc Ir."], "structure": {"cell": {"a": 3.308, "b": 19.48, "c": 4.384}, "sites": [["Hf", "4c", 0, 0.0608, 0.25], ["Hf", "4c", 0, 0.8061, 0.25], ["Rh", "4c", 0, 0.6685, 0.25], ["Ir", "4c", 0, 0.4423, 0.25]], "relaxed_in": "r²SCAN", "before_relaxation": {"source": "a calculated one from the Open Quantum Materials Database", "space_group": "Cmcm", "cell": {"a": 3.322, "b": 19.531, "c": 4.397}, "sites": [["Hf", "4c", 0, 0.0609, 0.25], ["Hf", "4c", 0, 0.8059, 0.25], ["Rh", "4c", 0, 0.6688, 0.25], ["Ir", "4c", 0, 0.4422, 0.25]]}}, "values": {"formation_energy_eV_per_atom": -0.984, "energy_above_hull_meV_per_atom": 43, "cohesive_energy_eV_per_atom": 7.31, "band_gap_eV": 0.0, "states_at_fermi_level_per_eV_per_atom": 0.32, "unenhanced_sommerfeld_coefficient_mJ_per_K2_per_mol_of_atoms": 0.75, "density_g_per_cm3": 15.33, "volume_Å3_per_atom": 17.65, "magnetic_order": "none", "formation_energy_with_spin_orbit_eV_per_atom": -0.987, "band_gap_with_spin_orbit_eV": 0.0, "states_at_fermi_level_with_spin_orbit_per_eV_per_atom": 0.33, "dimensions_of_bonding": 3, "is_polar": false, "nearest_neighbours_Å": {"Hf–Rh": 2.67, "Hf–Ir": 2.75}, "neighbours": {"Hf1": "2 Rh at 2.67 Å, 6 Ir (4 at 2.75 and 2 at 2.84 Å) and 6 Hf (2 at 3.23, 2 at 3.31 and 2 at 3.40 Å)", "Hf2": "5 Rh (1 at 2.68 and 4 at 2.79 Å), 2 Ir at 3.13 Å and 8 Hf (2 at 3.31, 2 at 3.40 and 4 at 3.51 Å)", "Rh": "7 Hf (2 at 2.67, 1 at 2.68 and 4 at 2.79 Å) and 2 Ir at 3.08 Å", "Ir": "8 Hf (4 at 2.75, 2 at 2.84 and 2 at 3.13 Å), 2 Rh at 3.08 Å and 4 Ir (2 at 3.14 and 2 at 3.31 Å)"}, "shortest_distances_of_other_pairs_Å": {"Rh–Rh": 3.31}, "lowest_mixture_of_other_formulas": [{"formula": "Hf6RhIr5", "space_group": "C2/m", "share_of_atoms": 0.6, "formation_energy_eV_per_atom": -1.041, "structure_is_by_analogy": true}, {"formula": "HfRh", "space_group": "Cmcm", "share_of_atoms": 0.4, "formation_energy_eV_per_atom": -0.946, "structure_is_by_analogy": true}], "energy_above_that_mixture_meV_per_atom": 19}, "notes_on_the_results": {"notes": ["The crystal lies 43 meV per atom above another structure of this formula, one from OQMD in space group Cmcm too but with its atoms arranged differently. That structure has a formation energy of −1.027 eV per atom and 17.8 Å³ per atom, and is listed with 8 atoms in its primitive cell. On its own mesh of k-points, that structure's gap is zero in r²SCAN.", "No lower state came from starting with parallel spins."]}, "run_times": {"relaxation_and_ground_state": ["The learned potential PET-MAD, first guess at the structure, which DFT may not use (8 atoms): 10 s on 4 vCPUs (AMD EPYC).", "r²SCAN single point, 5 runs (8 atoms): from 22 s (80 k-points, spin-polarised) to 42 s (640 k-points) on 4 vCPUs (Intel Xeon), summing to 2.8 min.", "r²SCAN relaxation, 2 runs (8 atoms): 14 s (336 k-points, 6 steps) and 20 s (640 k-points, 5 steps) on 16 vCPUs (Intel Xeon).", "r²SCAN single point with band energies (8 atoms, 384 k-points, bands at 281 k-points): 23 s on 16 vCPUs (Intel Xeon).", "r²SCAN single point with density of states (8 atoms, 189 k-points, 1,512-point k-mesh for the density of states): 13 s on 16 vCPUs (Intel Xeon).", "r²SCAN+SOC single point with density of states (8 atoms, 189 k-points, 1,512-point k-mesh for the density of states): 62 s on 16 vCPUs (Intel Xeon).", "Together these used 47 vCPU-minutes."]}}